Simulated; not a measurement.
{"formula": "YIn", "space_group": "Pm-3m", "property": "plasma frequency and Fermi velocity", "method": {"name": "r²SCAN", "program": "The DFT code and BoltzTraP2 26.3.1", "known_error": "In our tests on 28 metals, its plasma frequencies missed the measured ones by 13% in the median and were mostly too high, most of all in the magnets Fe and FeSn, at 1.7 and 2.6 times the measured."}, "notes": ["BoltzTraP2 interpolated the bands from 146 irreducible k-points. The sums over the Fermi surface are at 300 K, without spin–orbit coupling. The plasma frequency is Drude's, unscreened. All electrons are taken to have one mean free path λ, which isn't calculated. Correlations that make electrons heavier are left out.", "The remaining notes are on the crystal's structure and ground state.", "A real form can lie above another if it is made at high pressure or temperature. DFT can also misrank two forms, as r²SCAN puts rutile above anatase, and hcp Co above bcc."], "values": {"plasma_frequency_eV": 3.75, "rms_fermi_velocity_1e5_m_per_s": 5.53, "resistivity_times_mean_free_path_1e-16_ohm_m2": 22.5}, "structure": {"cell": {"a": 3.754}, "sites": [["Y", "1a", 0, 0, 0], ["In", "1b", 0.5, 0.5, 0.5]], "relaxed_in": "r²SCAN", "starting_structure": "a measured one from the Crystallography Open Database"}, "ground_state": {"method": "r²SCAN", "program": "dft", "energy_above_hull_meV_per_atom": 17, "magnetic_order": "none"}, "notes_on_the_results": {"notes": ["The remaining notes are on the crystal's structure and ground state.", "The crystal lies 17 meV per atom above another structure of this formula, one built by analogy with a form of YAl, in space group Cmcm."]}, "run_times": {"this_property": ["r²SCAN single point with band energies, 3 runs (2 atoms, 864 k-points): from 2 s (bands at 60 k-points) to 3 s (bands at 320 k-points) on 4 vCPUs (AMD EPYC), summing to 7 s.", "BoltzTraP2, band interpolation and Boltzmann transport, 2 runs (2 atoms, 3 bands): 8 s (146 irreducible k-points) and 9 s (60 irreducible k-points) on 4 vCPUs (AMD EPYC).", "Together these used 96 vCPU-seconds."]}}